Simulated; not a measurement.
{"formula": "BiTaO4", "space_group": "Pnna", "property": "point defect", "of": {"defect": "interstitial H"}, "method": {"name": "HSE06 supercell at one k-point, with the atoms held where r²SCAN left them after a search in PBEsol, and corrected for its size", "program": "VASP 6.6.1, with our DFT code for the band gap and the permittivities, and pydefect 0.10.1 for the correction", "known_error": "Hydrogen's levels were 0.09 eV from measured ones on average in eight semiconductors, though in wide gaps it came out deep where a shallow state is also seen."}, "notes": ["Charges from +1 to −1 were calculated, in a supercell of 96 atoms whose images lie 11.3 Å apart. There, at one mean-value k-point, away from Γ, VASP relaxed twelve defect structures with PBEsol, and then, with r²SCAN, the best at each charge that the defect held. A relaxation stops, often at its first step in the second functional, once it is predicted to gain under 4 meV more in the first or 8 meV in the second, and that gain is counted. One that runs out of steps may have up to 50 meV left. The size correction (after Kumagai and Oba) uses a static permittivity of 30 to 112 by axis.", "Only its likeliest places were calculated, so a lower one may have been missed. Only the nearest neighbours are listed, so longer bonds may be left out.", "In such a compound of Bi and Ta, HSE06's gap may be too wide as well as too narrow, and the levels' depths err with it.", "The remaining notes are on the crystal's structure and ground state.", "With spin–orbit coupling a gap in r²SCAN is usually too narrow, so it needn't be nearer the real one than the gap without."], "structure": {"cell": {"a": 5.66, "b": 11.801, "c": 4.985}, "sites": [["Bi", "4c", 0.25, 0, 0.2209], ["Ta", "4d", 0.6361, 0.25, 0.25], ["O", "8e", 0.0849, 0.0977, 0.9123], ["O", "8e", 0.1435, 0.6959, 0.0058]], "relaxed_in": "r²SCAN", "starting_structure": "a measured one from the Crystallography Open Database"}, "values": {"host_band_gap_eV": 4.45, "stable_charges": [1, -1], "transition_levels": [{"charges": "+1/-1", "above_valence_band_eV": 3.64, "below_conduction_band_eV": 0.81}]}, "ground_state": {"method": "r²SCAN", "program": "our DFT code", "energy_above_hull_meV_per_atom": 0, "magnetic_order": "none"}, "notes_on_the_results": {"notes": ["VASP then ran HSE06 on four of the defect's structures and on the perfect cell, with the atoms held. Those are the states that were stable in r²SCAN or might become so, and the hybrid hasn't tested any other charge. The valence-band top is the perfect cell's highest level, moved by r²SCAN's step from its k-point to the true top, and the gap of 4.5 eV is HSE06's by our DFT code. These values leave out spin–orbit coupling, which narrows the ground state's gap by 0.27 eV.", "As the Fermi level rises through the gap, the defect's charge goes from +1 to −1. (+1/−1) lies 3.64 eV above the valence-band top and 0.81 eV below the conduction-band bottom. It takes more than one electron at once (negative U), and there the charge 0 lies 0.49 eV higher.", "Counting from the valence-band top, the study from r²SCAN's energies, in the same gap, has (+1/−1) at 3.52 eV.", "At a charge of +1, it has 1 O at 0.98 Å. At a charge of −1, it has 2 Bi at 1.93 to 2.00 Å.", "The remaining notes are on the crystal's structure and ground state.", "Without spin–orbit coupling, a wide gap in r²SCAN of an oxide of Bi is typically within about 10% of the measured edge of absorption."]}, "run_times": {"this_property": ["Our DFT code, r²SCAN single point (24 atoms, 24 k-points): 12 s on 4 vCPUs (AMD EPYC).", "Our DFT code, HSE06 single point with band energies (24 atoms, 18 k-points, bands at 3 k-points): 68 s on 16 vCPUs (AMD EPYC).", "Our DFT code, r²SCAN single point with band energies (24 atoms, 64 k-points, bands at 4 k-points): 22 s on 4 vCPUs (AMD EPYC).", "Our DFT code, r²SCAN DFPT Γ-point phonons, permittivity and Born charges with their ground state (24 atoms, 24 k-points, further k-points of its own for the field's response): 68 s on 16 vCPUs (AMD EPYC).", "Our DFT code, r²SCAN DFPT Γ-point phonons with their ground state (24 atoms, 120 k-points): 2.3 min on 16 vCPUs (AMD EPYC).", "pydefect, finite-size charge corrections, 22 runs: 2 to 4 s each on 4 vCPUs, summing to 59 s.", "Its runs, timed or not, include those on the perfect crystal, and the semilocal search for the defect's structures."]}}